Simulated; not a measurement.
{"formula": "SrIr2SnSb", "space_group": "P4/nmm", "property": "Bader charges", "method": {"name": "r²SCAN, with Bader's analysis of the density", "program": "our DFT code", "known_error": "In our tests on over 100 crystals, our DFT code's and VASP's mean charges of an element differed by 0.01 e in the median, and by about 0.3 e at most, in perchlorates, where our DFT code's match a calculation with all the electrons."}, "notes": ["Sites are numbered by element in the order of the structure's list, and are given only where an element's atoms differ by 0.05 e or more.", "A Bader charge is not an oxidation state: in a salt it's usually smaller, and in an alloy it also counts how the atoms share the space.", "Our own script averages the atoms' charges, and gives any maximum of the density on a bond between two like atoms of a non-metal or metalloid to those atoms.", "Electrons between the atoms, as in an electride, count as an atom's unless the density has a maximum there.", "The values leave out spin–orbit coupling."], "values": {"mean_charges_e": {"Sr": 1.42, "Ir": -1.15, "Sn": 0.54, "Sb": 0.33}, "charges_of_unlike_sites_e": {"Ir1": -0.83, "Ir2": -1.47}, "mean_basin_volumes_Å3": {"Sr": 18.1, "Ir": 25.2, "Sn": 19.6, "Sb": 21.5}}, "structure": {"origin_choice": 2, "cell": {"a": 4.441, "c": 11.115}, "sites": [["Sr", "2c", 0.25, 0.25, 0.2495], ["Ir", "2a", 0.75, 0.25, 0], ["Ir", "2c", 0.25, 0.25, 0.6343], ["Sn", "2b", 0.75, 0.25, 0.5], ["Sb", "2c", 0.25, 0.25, 0.8684]], "relaxed_in": "r²SCAN", "starting_structure": "a calculated one from the Open Quantum Materials Database"}, "ground_state": {"method": "r²SCAN", "program": "our DFT code", "energy_above_hull_meV_per_atom": 17, "magnetic_order": "none"}, "run_times": {"this_property": ["Our DFT code, r²SCAN single point with Bader charges (10 atoms, 384 k-points): 29 s on 4 vCPUs (AMD EPYC)."]}}